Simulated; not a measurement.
{"formula": "LiHgGaF6", "space_group": "P-31c", "property": "relaxed structure and formation energy", "method": {"name": "r²SCAN", "program": "dft", "known_error": "On oxides and halides in our tests, it missed measured formation enthalpies by 0.07 eV per atom and volumes by 1% on average. Its competing phases and elements may have used any of our builds. Put on one zero, their energies agreed within 0.13 meV per atom in nine of ten, but about one magnetic run in fifty ended in another state."}, "notes": ["A learned potential took the relaxation's first steps, and DFT finished it. No distortion of lower symmetry was looked for, except any that an order of spins or orbitals brings, so the crystal may be unstable against one.", "The values with spin–orbit coupling rest on a further run, with no atom moved. All the others leave it out.", "The hull is built from a list of measured and predicted phases of these elements, in the same method. Most of those were relaxed by a learned potential and then loosely by DFT, which in a few left the potential's cell as it was.", "The formation energy is relative to bcc Li, solid Hg, α-Ga and F₂ molecules.", "Our list of phases has no other structure of this formula, so none was compared.", "The gap of a halide in r²SCAN is typically 25 to 35% too narrow, by our tests.", "With spin–orbit coupling a gap in r²SCAN is usually too narrow, so it needn't be nearer the real one than the gap without."], "values": {"formation_energy_eV_per_atom": -2.552, "energy_above_hull_meV_per_atom": 0, "cohesive_energy_eV_per_atom": 3.68, "band_gap_eV": 3.34, "gap_is_direct": true, "least_direct_gap_eV": 3.34, "density_g_per_cm3": 5.88, "volume_Å3_per_atom": 12.27, "magnetic_order": "none", "formation_energy_with_spin_orbit_eV_per_atom": -2.544, "band_gap_with_spin_orbit_eV": 3.22, "least_direct_gap_with_spin_orbit_eV": 3.22, "dimensions_of_bonding": 3, "is_polar": false, "nearest_neighbours_Å": {"Ga–F": 1.89, "Li–F": 2.0, "Hg–F": 2.32}, "neighbours": {"Li": "6 F at 2.00 Å [LiF₆ octahedron, angles 79 to 95°]", "Hg": "6 F at 2.32 Å [HgF₆ octahedron]", "Ga": "6 F at 1.89 Å [GaF₆ octahedron, angles 84 to 93°]", "F": "1 Ga at 1.89 Å, 1 Li at 2.00 Å and 1 Hg at 2.32 Å"}, "shortest_distances_of_other_pairs_Å": {"Li–Ga": 2.95, "Li–Hg": 3.83, "Hg–Ga": 3.83}, "lowest_mixture_of_other_formulas": [{"formula": "LiGaF4", "space_group": "P2_1/c", "share_of_atoms": 0.667, "formation_energy_eV_per_atom": -3.013, "structure_is_by_analogy": true}, {"formula": "HgF2", "space_group": "Fm-3m", "share_of_atoms": 0.333, "formation_energy_eV_per_atom": -1.614, "structure_is_from": "the Materials Project"}], "energy_above_that_mixture_meV_per_atom": -6}, "structure": {"cell": {"a": 5.111, "c": 9.764}, "sites": [["Li", "2c", "1/3", "2/3", 0.25], ["Hg", "2b", 0, 0, 0], ["Ga", "2d", "2/3", "1/3", 0.25], ["F", "12i", 0.0156, 0.3712, 0.6416]], "relaxed_in": "r²SCAN", "before_relaxation": {"source": "a calculated one from the Alexandria database", "space_group": "P-31c", "cell": {"a": 5.227, "c": 9.874}, "sites": [["Li", "2c", "1/3", "2/3", 0.25], ["Hg", "2b", 0, 0, 0], ["Ga", "2d", "2/3", "1/3", 0.25], ["F", "12i", 0.0173, 0.3714, 0.6416]]}}, "notes_on_the_results": {"notes": ["Through its 6 F, Li shares edges with 3 Ga, and corners with 6 Hg. Through its 6 F, Hg shares corners with 6 Li and 6 Ga. Through its 6 F, Ga shares edges with 3 Li, and corners with 6 Hg.", "The relaxed crystal is itself among the listed phases, one from our own calculations.", "No moments survive from a start with parallel spins.", "The band gap is direct, at Γ. The valence bands are as high at a point near k = (0.25, 0.25, 0.47), to within 0.01 eV. Here k is in the reciprocal axes of the conventional cell."]}, "run_times": {"relaxation_and_ground_state": ["The learned potential PET-MAD, first guess at the structure, which DFT may not use (18 atoms): 14 s on 4 vCPUs (AMD EPYC).", "r²SCAN single point, 3 runs (18 atoms): from 7 s (32 k-points) to 16 s (48 k-points, spin-polarised) on 4 vCPUs (Intel Xeon), summing to 38 s.", "r²SCAN relaxation (18 atoms, 48 k-points, 5 steps): 18 s on 4 vCPUs (Intel Xeon).", "r²SCAN single point with band energies, 2 runs (18 atoms, 48 k-points): 14 s (bands at 27 k-points) and 18 s (bands at 52 k-points) on 4 vCPUs (Intel Xeon).", "r²SCAN+SOC single point with band energies, 2 runs (18 atoms, 32 k-points): 6 s (with a search for the band edges over many further k-points) and 9 s (bands at 10 k-points) on 16 vCPUs (Intel Xeon).", "Together these used 11 vCPU-minutes."]}}